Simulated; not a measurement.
{"formula": "Ti2NbSe6", "space_group": "C2/m", "property": "orbital make-up of the electronic states", "method": {"name": "r²SCAN+rVV10, with Löwdin's projections of the states", "program": "our DFT code", "known_error": "In our tests on 61 crystals, our DFT code and VASP agreed within 0.05 eV on a centre and 1 point on a share nine times in ten, but another choice of orbitals often changes a share by 10 to 60% of itself, and typically moves a centre by 0.1 eV, or by 0.3 for an early metal's d and 0.7 for a metal's p."}, "notes": ["Our DFT code projects the states on free atoms' orbitals, made orthogonal by Löwdin's method, and our own script averages over energy, so counts and shares are approximate.", "A shell's centre is the mean energy of the middle 80% of its filled states, over all its element's atoms, and its marks are the means around their 10% and 90% points. Its count includes its share of the bonds, so a formally empty shell has one too.", "Energies are from the Fermi level, and states are counted down to −17 eV. A shell may have gaps between its marks, so its centre is a mean and needn't be a level. Weight in a distant band can pull a mark far out, and the centre too.", "Densities of states are of both spins, and are converged to about 5%, except beside narrow peaks and in dips. Those at the Fermi level are averaged over about 0.1 eV, so beside a steep edge they take in its tail.", "The rest of the states lies in shells that aren't named, such as most elements' outer s, or in no orbital, as between the atoms. Most metals' empty p shells aren't projected on, so their neighbours' counts and shares take in part of that weight.", "These states are calculated without spin–orbit coupling, which would split Se 4p."], "values": {"filled_shells": {"Ti 3d": {"electrons_per_atom": 2.7, "centre_eV": -2.97, "lower_mark_eV": null, "upper_mark_eV": -0.9}, "Nb 4d": {"electrons_per_atom": 4.0, "centre_eV": null, "lower_mark_eV": null, "upper_mark_eV": -0.7}, "Se 4p": {"electrons_per_atom": 4.4, "centre_eV": -3.18, "lower_mark_eV": -4.9, "upper_mark_eV": -1.4}}, "states_at_the_fermi_level_per_eV_per_atom": 0.39, "mean_states_per_eV_per_atom_in_ranges_from_the_fermi_level": {"−1.5 to 0 eV": 0.32, "−0.3 to 0 eV": 0.32, "0 to 0.3 eV": 0.51, "0 to 1.5 eV": 0.84}, "shares_at_the_fermi_level_percent": {"Ti 3d": 39, "Nb 4d": 30, "Se 4p": 27, "the rest": 4}, "states_at_the_fermi_level_per_eV_per_atom_of_its_element": {"Ti 3d": 0.68, "Nb 4d": 1.05, "Se 4p": 0.16}}, "structure": {"cell": {"a": 16.137, "b": 3.519, "c": 7.571, "beta": 108.48}, "sites": [["Ti", "4i", 0.3326, 0, 0.666], ["Nb", "2a", 0, 0, 0], ["Se", "4i", 0.1684, 0, 0.0891], ["Se", "4i", 0.1669, 0, 0.5767], ["Se", "4i", 0.4998, 0, 0.7474]], "relaxed_in": "r²SCAN+rVV10", "starting_structure": "a calculated one from the Alexandria database"}, "ground_state": {"method": "r²SCAN+rVV10", "program": "our DFT code", "energy_above_hull_meV_per_atom": 29, "magnetic_order": "none"}, "notes_on_the_results": {"notes": ["Part of Nb 4d lies far down, among the s bands, which pull its lower mark down to −8.7 eV, and can pull its centre too, which comes out at −3.48 eV, so neither is given as a value.", "Part of Ti 3d lies far down, among the s bands, which pull its lower mark down to −7.1 eV, so that isn't given as a value.", "Within 1.5 eV of the Fermi level the density of states, per eV and atom and averaged over about 0.1 eV, is highest (2.06) at +1.45 eV. Within 1.5 eV of the Fermi level it is lowest (0.16) at −0.50 eV."]}, "run_times": {"this_property": ["Our DFT code, r²SCAN+rVV10 single point with density of states (9 atoms, 500 k-points, 3,249-point k-mesh for the density of states): 69 s on 16 vCPUs (AMD EPYC)."]}}